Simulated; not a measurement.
{"material": "amorphous SiO₂/largely crystalline HfO₂ with an oxide layer of 75% Sr and 25% Ta", "family": "dipole layers between amorphous silica and largely crystalline hafnia", "design": {"dopant": "Sr", "codopant": "Ta", "share": 25}, "added_cations_1e14_per_cm2": {"Sr": 5.44, "Ta": 1.81}, "method": "Learned potentials made this structure. NEP89 quenched the two films, and PET-MAD relaxed them, and then, with every mass set to 25 u, melted the middle of the stack at 5000 K, held it at 3200 K for 4.5 ps, cooled it to 1400 K in 9 ps and then to 100 K, and relaxed it. r²SCAN at 500 eV (PAW, Γ point, dipole correction) then relaxed it for up to 12 steps, towards 0.12 eV/Å. Atoms tagged 0 stayed where the potentials put them, and those tagged 2 moved as one body. The undoped stacks' and crystalline oxides' values were calculated beforehand in the DFT code, with the same PAW files. A threshold shift is the vacuum step of a blank, which is the same stack with a layer of HfO₂, less this stack's.", "check_against_measurements": "This method missed its check: for six elements, differences between mean shifts were 0.32 V off, where 0.25 was allowed and predicting no change gives 0.44. That supports a large change's direction, and not its size. The other quantities are unchecked. Measured with Sr alone, in other stacks: the most negative of five caps of unknown dose (Kirsch et al., Applied Physics Letters, 2008), whose shifts were 0.25 to 0.6 V in size (Sivasubramani et al., VLSI Symposium 2007).", "limits": "There is no silicon channel, gate metal or fixed charge, and the layer was put at the interface by hand. The potentials have no explicit long-range electrostatics. PET-MAD's energies favour large dipoles more than r²SCAN's do, so it probably exaggerates differences between layers. The slab's free faces can set its gap. The melt's height is fixed by an assumed volume for each oxide, which the added thickness mostly repeats.", "note": "This is one small glass. Its step scatters from glass to glass by 0.6 to 1.2 V, depending on the layer, so only the mean of many is a prediction. A state's shares are as the DFT code divides it among the atoms, and another division would give other shares.", "zero_of_the_shifts": "The blank only adds HfO₂ to HfO₂, which should shift nothing, yet its vacuum step lies 0.26 ± 0.05 V from that of the stack with no layer, for an unknown cause. So the zero of these shifts is unsure by about that much, and those from the blank were mostly more negative than the measured ones.", "threshold_shift_of_all_cells_V": {"mean": -0.908, "standard_error": 0.078, "cells": 128, "mean_from_the_stack_with_no_layer": -0.643}, "r2SCAN": {"vacuum_step_hafnia_less_silica_eV": -0.298, "slab_gap_eV": 4.17, "highest_filled_state_shares": {"Si": 0.0, "O": 0.95, "Hf": 0.05, "Sr": 0.0, "Ta": 0.0}, "lowest_empty_state_shares": {"Si": 0.1, "O": 0.62, "Hf": 0.06, "Sr": 0.12, "Ta": 0.1}, "threshold_shift_V": -1.543, "largest_force_left_eV_per_angstrom": 0.108, "dopants": {"Sr": {"effective_coordination_number": 5.27, "oxygen_bond_angstrom": 2.553, "share_of_its_oxygens_on_Si": 0.6, "share_of_its_oxygens_on_Hf": 0.52}, "Ta": {"effective_coordination_number": 5.03, "oxygen_bond_angstrom": 1.94, "share_of_its_oxygens_on_Si": 0.2, "share_of_its_oxygens_on_Hf": 0.6}}, "Si_O_Si_bridges": 41, "oxygens_on_one_Si": 14, "O_O_bonds": 0}, "structure_from_the_learned_potentials": {"cell_angstrom": [10.5, 10.5, 30.0], "elements": "Si O O O O Si Si O O O Si O Si O O Si Si O Si Si O O O O O O O Si O O Si O O O O O O O Si O Si Si O O Si O Si O O O O Si O O O O Si O O O Si O O Si O O Si O O Si Si Si O O O O Hf O O Hf Hf O O O O O Hf O O O O O Hf O O O Hf O O O O O O Hf O O Hf Hf Hf O O O O O Hf O O Hf Hf Hf O O Hf O O Hf O O O O Hf Hf O O Hf O Hf O Hf Hf O Hf Hf O O Sr O Sr Sr O Sr Ta O O Sr O O O O Ta O O Sr", "tags": "1111101001001000110101010100110100111100100110101001001000011110010110111121112112111211121211222122111121221212211111122222212121221122221222221111111111111111111", "positions_angstrom": [[9.996, 1.967, 14.948], [9.061, 6.279, 11.17], [3.073, 8.519, 11.244], [9.339, 9.017, 12.325], [10.453, 4.507, 12.477], [1.683, 9.349, 6.21], [9.059, 7.1, 9.78], [3.358, 4.165, 8.806], [4.925, 0.256, 5.967], [8.44, 8.57, 10.075], [9.61, 0.079, 6.394], [5.833, 0.377, 8.434], [3.131, 2.056, 11.599], [0.012, 7.313, 9.086], [5.95, 8.423, 5.638], [5.747, 9.278, 8.704], [8.807, 2.184, 10.229], [1.663, 2.698, 11.648], [7.364, 8.308, 6.482], [4.738, 2.951, 14.007], [2.105, 6.207, 8.053], [1.606, 5.341, 15.326], [8.967, 1.576, 6.216], [10.182, 0.637, 15.894], [4.511, 8.769, 7.759], [5.438, 8.669, 10.16], [7.072, 8.589, 8.065], [4.584, 9.181, 6.164], [7.247, 10.334, 11.895], [3.081, 0.529, 12.124], [1.116, 0.447, 8.515], [4.104, 2.955, 12.478], [8.209, 4.13, 6.906], [3.106, 8.949, 5.487], [8.535, 6.021, 13.667], [1.516, 5.054, 10.432], [4.93, 4.516, 14.291], [6.276, 2.42, 13.745], [8.014, 2.541, 7.138], [8.266, 6.064, 8.806], [8.552, 9.797, 11.129], [0.682, 6.831, 7.681], [0.907, 7.991, 6.603], [1.315, 9.504, 12.803], [9.748, 5.957, 12.624], [1.533, 2.036, 8.5], [0.065, 8.578, 13.255], [8.243, 2.182, 8.71], [10.075, 3.209, 10.194], [2.145, 10.183, 7.522], [6.48, 2.259, 6.73], [2.184, 9.846, 11.444], [10.131, 0.107, 7.952], [10.202, 5.732, 7.025], [4.118, 1.974, 15.086], [7.892, 6.78, 6.313], [8.597, 5.654, 7.257], [3.987, 2.076, 7.54], [8.492, 9.428, 6.074], [0.458, 7.028, 12.895], [0.668, 3.864, 11.177], [3.849, 6.394, 10.032], [9.276, 0.626, 10.528], [5.31, 1.259, 7.171], [0.48, 10.253, 5.516], [3.66, 1.947, 10.089], [3.064, 2.584, 8.738], [1.439, 10.334, 10.062], [5.145, 7.033, 12.222], [2.675, 5.5, 9.373], [4.416, 7.639, 10.929], [1.428, 4.003, 16.17], [2.64, 3.58, 17.191], [3.733, 0.347, 20.824], [1.944, 9.427, 22.7], [8.766, 3.227, 18.859], [7.134, 9.932, 18.977], [3.384, 9.567, 16.755], [8.942, 9.427, 22.698], [3.78, 9.674, 18.578], [2.051, 6.727, 20.4], [3.694, 9.101, 24.512], [1.765, 5.487, 18.816], [3.573, 5.412, 20.704], [0.183, 0.29, 20.921], [1.94, 1.454, 22.498], [0.055, 4.373, 19.041], [0.17, 5.492, 20.884], [7.376, 5.637, 20.768], [5.443, 4.175, 22.698], [7.05, 5.556, 17.318], [8.944, 4.179, 22.702], [7.266, 4.497, 19.153], [3.422, 2.771, 19.984], [3.693, 1.408, 24.452], [0.192, 6.66, 24.463], [3.695, 0.04, 22.982], [8.513, 2.589, 15.108], [7.193, 6.659, 24.458], [1.944, 4.178, 22.697], [0.325, 7.983, 20.259], [7.101, 0.38, 20.787], [4.489, 6.054, 17.766], [5.314, 1.887, 20.357], [0.196, 3.849, 24.511], [3.005, 8.165, 19.534], [5.443, 7.954, 24.088], [0.192, 0.042, 22.983], [7.891, 1.382, 13.215], [7.192, 3.849, 24.513], [1.811, 0.158, 18.832], [0.192, 9.102, 24.511], [8.941, 1.455, 22.501], [5.515, 3.527, 18.691], [3.626, 4.503, 18.748], [7.829, 10.308, 14.5], [9.13, 5.791, 18.782], [8.89, 1.828, 20.422], [9.042, 6.884, 20.459], [8.942, 7.955, 24.089], [8.944, 6.706, 22.504], [3.694, 6.658, 24.46], [5.442, 2.703, 24.088], [5.441, 1.454, 22.502], [0.193, 1.408, 24.454], [1.968, 1.422, 20.429], [7.191, 9.1, 24.512], [7.719, 8.014, 16.143], [5.441, 6.702, 22.504], [8.294, 8.487, 19.64], [8.943, 2.703, 24.087], [1.942, 7.956, 24.092], [0.068, 4.196, 17.055], [7.086, 2.892, 20.623], [0.194, 5.294, 22.989], [5.444, 9.425, 22.696], [3.694, 5.292, 22.987], [7.194, 1.408, 24.459], [0.052, 9.613, 19.158], [7.194, 5.291, 22.986], [1.942, 6.706, 22.507], [1.943, 2.704, 24.084], [7.194, 0.042, 22.985], [3.693, 3.85, 24.512], [7.841, 2.648, 11.443], [6.919, 8.196, 13.675], [5.376, 0.668, 18.746], [2.263, 0.452, 15.279], [6.663, 4.708, 12.496], [5.291, 7.293, 15.31], [9.54, 6.296, 16.187], [8.819, 9.646, 16.065], [10.148, 8.61, 14.782], [10.019, 8.86, 17.397], [3.393, 6.328, 14.207], [0.37, 2.73, 20.191], [0.953, 2.726, 15.18], [9.905, 1.468, 13.385], [5.712, 8.551, 18.282], [5.907, 7.044, 17.019], [7.505, 0.07, 17.091], [9.017, 0.46, 19.01], [6.332, 2.104, 16.467]]}, "structure_after_r2SCAN": {"cell_angstrom": [10.5, 10.5, 30.0], "elements": "Si O O O O Si Si O O O Si O Si O O Si Si O Si Si O O O O O O O Si O O Si O O O O O O O Si O Si Si O O Si O Si O O O O Si O O O O Si O O O Si O O Si O O Si O O Si Si Si O O O O Hf O O Hf Hf O O O O O Hf O O O O O Hf O O O Hf O O O O O O Hf O O Hf Hf Hf O O O O O Hf O O Hf Hf Hf O O Hf O O Hf O O O O Hf Hf O O Hf O Hf O Hf Hf O Hf Hf O O Sr O Sr Sr O Sr Ta O O Sr O O O O Ta O O Sr", "tags": "1111101001001000110101010100110100111100100110101001001000011110010110111121112112111211121211222122111121221212211111122222212121221122221222221111111111111111111", "positions_angstrom": [[9.99, 2.237, 14.901], [9.015, 6.335, 11.173], [3.063, 8.571, 11.259], [9.26, 9.103, 12.356], [10.432, 4.6, 12.471], [1.683, 9.349, 6.21], [9.046, 7.138, 9.774], [3.358, 4.165, 8.806], [4.925, 0.256, 5.967], [8.464, 8.632, 10.069], [9.61, 0.079, 6.394], [5.833, 0.377, 8.434], [3.128, 2.103, 11.613], [0.012, 7.313, 9.086], [5.95, 8.423, 5.638], [5.747, 9.278, 8.704], [8.811, 2.245, 10.223], [1.665, 2.764, 11.662], [7.364, 8.308, 6.482], [4.757, 3.12, 13.993], [2.105, 6.207, 8.053], [1.504, 5.647, 15.314], [8.967, 1.576, 6.216], [10.201, 0.874, 15.793], [4.511, 8.769, 7.759], [5.431, 8.679, 10.155], [7.072, 8.589, 8.065], [4.584, 9.181, 6.164], [7.212, 10.448, 11.858], [3.063, 0.575, 12.124], [1.116, 0.447, 8.515], [4.102, 3.002, 12.485], [8.209, 4.13, 6.906], [3.106, 8.949, 5.487], [8.497, 6.137, 13.673], [1.508, 5.088, 10.427], [4.906, 4.698, 14.219], [6.302, 2.633, 13.722], [8.014, 2.541, 7.138], [8.266, 6.064, 8.806], [8.52, 9.874, 11.129], [0.682, 6.831, 7.681], [0.907, 7.991, 6.603], [1.246, 9.583, 12.766], [9.712, 6.044, 12.634], [1.533, 2.036, 8.5], [0.009, 8.677, 13.268], [8.243, 2.182, 8.71], [10.081, 3.264, 10.185], [2.145, 10.183, 7.522], [6.48, 2.259, 6.73], [2.161, 9.893, 11.452], [10.131, 0.107, 7.952], [10.202, 5.732, 7.025], [4.181, 2.198, 15.14], [7.892, 6.78, 6.313], [8.597, 5.654, 7.257], [3.987, 2.076, 7.54], [8.492, 9.428, 6.074], [0.4, 7.133, 12.888], [0.653, 3.919, 11.194], [3.829, 6.419, 10.045], [9.288, 0.696, 10.556], [5.31, 1.259, 7.171], [0.48, 10.253, 5.516], [3.657, 1.975, 10.101], [3.064, 2.584, 8.738], [1.435, 10.347, 10.05], [5.137, 7.105, 12.232], [2.675, 5.5, 9.373], [4.391, 7.675, 10.936], [1.379, 4.321, 16.188], [2.634, 3.948, 17.172], [3.726, 0.773, 20.839], [1.927, 9.884, 22.729], [8.734, 3.664, 18.916], [7.146, 10.35, 19.0], [3.448, 9.872, 16.878], [8.925, 9.884, 22.728], [3.808, 10.064, 18.698], [2.043, 7.126, 20.43], [3.677, 9.558, 24.542], [1.743, 5.881, 18.834], [3.555, 5.806, 20.715], [0.141, 0.715, 20.937], [1.922, 1.912, 22.528], [0.026, 4.791, 19.088], [0.147, 5.918, 20.912], [7.361, 6.1, 20.798], [5.426, 4.633, 22.728], [6.987, 5.938, 17.364], [8.927, 4.636, 22.731], [7.233, 4.924, 19.217], [3.385, 3.168, 19.992], [3.675, 1.866, 24.482], [0.175, 7.118, 24.492], [3.677, 0.497, 23.011], [8.506, 2.833, 15.1], [7.176, 7.116, 24.487], [1.927, 4.636, 22.726], [0.342, 8.393, 20.244], [7.096, 0.816, 20.808], [4.437, 6.452, 17.786], [5.301, 2.315, 20.384], [0.178, 4.306, 24.541], [3.08, 8.545, 19.649], [5.426, 8.412, 24.118], [0.175, 0.499, 23.012], [7.889, 1.566, 13.178], [7.174, 4.307, 24.543], [1.798, 0.535, 18.867], [0.175, 9.56, 24.541], [8.924, 1.913, 22.531], [5.49, 3.931, 18.745], [3.588, 4.888, 18.775], [7.848, 10.516, 14.453], [9.106, 6.217, 18.804], [8.867, 2.253, 20.454], [9.046, 7.313, 20.486], [8.925, 8.413, 24.118], [8.927, 7.164, 22.534], [3.677, 7.116, 24.49], [5.425, 3.161, 24.117], [5.423, 1.912, 22.531], [0.175, 1.866, 24.484], [1.939, 1.827, 20.454], [7.174, 9.558, 24.542], [7.688, 8.308, 16.155], [5.424, 7.16, 22.534], [8.361, 8.97, 19.708], [8.926, 3.161, 24.117], [1.925, 8.414, 24.121], [0.048, 4.498, 17.112], [7.063, 3.334, 20.676], [0.176, 5.751, 23.018], [5.427, 9.883, 22.725], [3.677, 5.75, 23.016], [7.176, 1.865, 24.488], [-0.002, 10.031, 19.188], [7.176, 5.748, 23.016], [1.924, 7.164, 22.537], [1.926, 3.161, 24.113], [7.177, 0.499, 23.014], [3.676, 4.307, 24.541], [7.81, 2.751, 11.382], [6.865, 8.419, 13.689], [5.404, 1.081, 18.768], [2.265, 0.803, 15.547], [6.632, 4.884, 12.433], [5.233, 7.625, 15.333], [9.472, 6.547, 16.188], [8.814, 9.912, 16.061], [10.095, 8.747, 14.795], [10.021, 9.242, 17.42], [3.402, 6.517, 14.263], [0.358, 3.151, 20.22], [0.918, 3.026, 15.21], [9.885, 1.758, 13.332], [5.751, 8.925, 18.342], [5.86, 7.433, 17.053], [7.529, 0.378, 17.068], [8.99, 0.927, 18.996], [6.372, 2.468, 16.511]]}, "run_times": ["melt and quench of 2 cells with the learned potential PET-MAD, 64 runs (163 atoms): 2,571 to 5,003 s each on 4 vCPUs (AMD EPYC, Intel Xeon).", "r²SCAN relaxation, 128 runs (163 atoms): 130 to 856 s each on 16 vCPUs (AMD EPYC, Intel Xeon).", "HSE06 single point, 4 runs (163 atoms): 419 to 709 s each on 16 vCPUs (AMD EPYC, Intel Xeon)."]}